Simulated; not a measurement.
{"formula": "Sb2Se3", "space_group": "Pnma", "property": "sound speeds, the Debye temperature, and rough estimates of the thermal conductivity", "method": {"name": "Christoffel's equation for sound, starting from the crystal as relaxed in vdW-DF3-opt2", "program": "VASP 6.6.1", "run_in": "vdW-DF3-opt2", "by_quantity": ["Debye temperature, longitudinal speed of sound, transverse speed of sound: vdW-DF3-opt2, from the elastic constants"], "in_general": "The elastic constants, from strained cells in the ground state's own method, give the speeds and the Debye temperature. Cahill's model gives the conductivity of a glass, and Slack's formula a rough one for the crystal, with no scattering calculated and the anharmonicity guessed from Poisson's ratio. In our test on 51 measured crystals, with r²SCAN's elastic constants, Slack's was typically off by a factor of 2.6, either way. The ground state's own program gives the stresses. Our own scripts fit the elastic constants to them, and apply the published formulas."}, "structure": {"cell": {"a": 11.856, "b": 4.022, "c": 11.46}, "sites": [["Sb", "4c", 0.0222, 0.25, 0.1701], ["Sb", "4c", 0.351, 0.25, 0.9596], ["Se", "4c", 0.0552, 0.25, 0.6324], ["Se", "4c", 0.2144, 0.25, 0.3023], ["Se", "4c", 0.3711, 0.25, 0.5533]], "relaxed_in": "vdW-DF3-opt2", "starting_structure": "a measured one from the Crystallography Open Database"}, "values": {"longitudinal_sound_speed_of_a_polycrystal_in_km/s": 2.86, "shear_sound_speed_of_a_polycrystal_in_km/s": 1.55, "Debye_mean_of_the_sound_speeds_in_km/s": 1.68, "highest_sound_speed_in_any_direction_in_km/s": 3.62, "lowest_sound_speed_in_any_direction_in_km/s": 0.95, "acoustic_impedance_of_a_polycrystal_in_MRayl": 16.7, "Debye_temperature_from_the_elastic_constants_in_K": 166, "least_lattice_thermal_conductivity_at_300_K_by_Cahill's_model_in_W/(m_K)": 0.36, "lattice_thermal_conductivity_at_300_K_by_Slack's_formula_in_W/(m_K)": 0.6}, "notes_on_the_results": {"notes": ["Sound, from the elastic constants by VASP's vdW-DF3-opt2: in a polycrystal 2.86 km/s lengthwise and 1.55 in shear, from a bulk modulus of 29.1 GPa, a shear modulus of 14.0 GPa and a density of 5.84 g/cm³. Its acoustic impedance is 16.7 MRayl.", "The three waves' speeds in km/s are 2.36, 1.75 and 0.95 along a; 3.62, 2.01 and 0.95 along b; 3.02, 2.01 and 1.75 along c. Over all directions they range from 0.95 to 3.62.", "Debye temperature: 166 K, from a mean speed of 1.68 km/s, which is over the single crystal's directions and weights the slowest waves most.", "Cahill's model gives 0.36 W/(m K) at 300 K for the conductivity that its lattice would have as a glass, which is roughly the least that it could have.", "Slack's formula gives 0.63 W/(m K) at 300 K, for 20 atoms in the primitive cell and a Grüneisen parameter of 1.73, which is only guessed from Poisson's ratio, 0.29. No scattering of phonons was calculated."]}, "run_times": {"this_calculation": ["The learned potential PET-OMat, finite-difference Hessian to precondition DFT's relaxation, 7 runs (20 atoms): 11 to 13 s each on 4 vCPUs (AMD EPYC), summing to 82 s.", "VASP, vdW-DF3-opt2 relaxation in a fixed cell for the elastic constants, 7 runs (20 atoms, 108 k-points): from 12 min (4 steps) to 27 min (6 steps) on 32 vCPUs, summing to 2.1 h.", "VASP, vdW-DF3-opt2 single point for the elastic constants (20 atoms, 108 k-points): 3.8 min on 32 vCPUs (AMD EPYC).", "Together these used 69 vCPU-hours."]}}